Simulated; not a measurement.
{"formula": "Sc3IrB7", "space_group": "Cmcm", "property": "optical response and colour of a metal", "method": {"name": "r²SCAN", "program": "dft", "known_error": "In our tests on 21 metals, its reflectance near 633 nm missed the measured one by 4 percentage points in the median, but by 19 to 28 in copper, TiN and AuAl₂, and in an earlier test by 38 in VN."}, "notes": ["The spectrum is that of independent particles, without local fields or spin–orbit coupling. The free electrons' damping isn't calculated, but taken as 0.1 eV. The transitions between bands are smeared by 0.1 eV, and their lifetimes, which would smooth peaks and dips, are left out.", "A reflectance is a flat surface's at normal incidence, and the colour is that of its mirror reflection in daylight. They and ε are means over polarisations. The film is free-standing and has that mean ε, and the sunlight is AM1.5G. The sphere is far smaller than the wavelength, and a value for a range is a mean over photon energy. The dip is the lowest clear local minimum from 390 to 750 nm, and its place is only rough.", "The lowest plasmon is taken as the first energy at which ε₁ rises through zero with an ε₂ under 2, or under 5 if that zero is sharp. The strongest peak of energy loss can lie far higher. Over 8 eV ε₁ often grazes zero, so the plasmon can be many eV wide, and another zero could have counted. Its energy hasn't been tested against measurement."], "structure": {"cell": {"a": 3.335, "b": 14.902, "c": 9.017}, "sites": [["Sc", "4c", 0, 0.2506, 0.25], ["Sc", "8f", 0, 0.1082, 0.5568], ["Ir", "4c", 0, 0.0511, 0.25], ["B", "4c", 0, 0.4435, 0.25], ["B", "8f", 0, 0.272, 0.5328], ["B", "8f", 0, 0.3657, 0.6505], ["B", "8f", 0, 0.4836, 0.5936]], "relaxed_in": "r²SCAN", "starting_structure": "a calculated one from the Alexandria database"}, "values": {"unscreened_plasma_energy_of_free_electrons_eV": 2.49, "least_unscreened_plasma_energy_over_polarisations_eV": 2.12, "polarisation_of_plasmon_and_onset": "along a", "lowest_plasmon_eV": 20.33, "interband_onset_eV": null, "reflectance_percent": {"450 nm": 40, "550 nm": 44, "633 nm": 42, "650 nm": 41}, "permittivity_at_633_nm": {"ε1": 8.1, "ε2": 14}, "dip_in_reflectance": {"wavelength_nm": 700, "reflectance_percent": 40}, "interband_ε2": {"0.5 eV": 40, "0.75 eV": 32, "1 eV": 27, "1.25 eV": 19, "1.5 eV": 13, "2 eV": 14, "3 eV": 12, "5 eV": 9.2}, "colour_CIELAB": {"L*": 72, "a*": -3, "b*": 2, "C*": 4}, "sunlight_absorbed_by_an_opaque_piece_percent": 53, "daylight_through_a_10_nm_film_percent": 30, "width_of_hyperbolic_range_eV": 0.0, "absorption_of_a_small_sphere_in_water_um2_per_um3": {"400 to 700 nm": 13, "700 to 1350 nm": 6.9}, "mean_interband_ε2_from_800_to_2500_nm": 25}, "ground_state": {"method": "r²SCAN", "program": "dft", "energy_above_hull_meV_per_atom": 51, "magnetic_order": "none"}, "notes_on_the_results": {"notes": ["The free electrons' plasma energy is 2.49 eV (2.9 along a, 2.4 along b and 2.1 along c). The plasmon is given for light polarised along a, where the crystal conducts best. That polarisation's ε₁ first rises through zero at 0.72 eV, but with an ε₂ of 23 that is too damped to count as a plasmon. The lowest zero that is sharp, or has little loss, is the plasmon at 20.33 eV.", "Up to 8 eV, the mean ε₂ of the transitions between bands has a local peak of 15 at 2.4 eV. For light polarised along a, the ε₂ of the transitions between bands is already over 1 at 0.3 eV, the lowest energy that is looked at, so no onset is given. A clear window, in which it stays under 1 just above the plasmon, is looked for only where the plasmon lies under 5 eV.", "At 633 nm, by axis, ε is 11 + 11i along a, 7.2 + 19i along b and 5.7 + 11i along c. Depending on the polarisation, it reflects 39% along a, 48% along b and 38% along c, a contrast of 10 points.", "The absorption of a small sphere of it in water has no strong, clear peak between 0.5 and 5 eV, but rises to 44 μm² per μm³ by 5 eV. The sphere's plasmon needs ε₁ near −3.5 and a small ε₂.", "From 5.57 eV to 7.59 eV, ε₁ is negative for one polarisation and positive for another, and that is the widest of several such stretches. But to count as hyperbolic it has to be larger in size than ε₂ in both, and no such range is 0.05 eV wide. Within that stretch it comes nearest at 6.08 eV, where ε is −1.1 + 8.4i along a, 2.0 + 7.3i along b and 2.5 + 7.7i along c."]}, "run_times": {"this_property": ["r²SCAN single point with independent-particle optics (22 atoms, 270 k-points, 189 bands, k·p interpolation between the k-points): 61 s on 16 vCPUs (AMD EPYC)."]}}